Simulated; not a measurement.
{"material": "amorphous Ta₄₃Al₂₃Zr₁₈Hf₁₆ oxide", "nominal_atomic_percent": {"Al": 7.42, "Hf": 5.16, "O": 67.74, "Ta": 13.87, "Zr": 5.81}, "how_its_cells_were_made": "The learned potential PET-MAD-S 1.6 cooled 6 melts of about 100 atoms (starting temperature 4000 to 4400 K) at 87 to 98 K/ps, with its pressure corrected to DFT's, to 45% of their starting temperature, and then to 300 K in a few ps. VASP, in r²SCAN+rVV10 without spin, then relaxed each glass's atoms and volume at 0 K. Springs kept the hot anions from pairing. So fast a quench leaves more disorder than a real glass has, and the composition may really crystallise or unmix.", "cell": "Number 6 of 6. One cell's values scatter about the glass's.", "atoms_in_the_cell": {"Al": 7, "Hf": 5, "O": 65, "Ta": 13, "Zr": 6}, "structure": {"method": "A learned potential's quench, last relaxed in r²SCAN+rVV10 by our DFT code.", "cubic_cell_side_angstrom": 10.768, "positions_angstrom": {"Al": [[4.44, 1.17, 9.27], [0.84, 6.11, 10.56], [7.61, 0.81, 5.11], [5.58, 3.68, 9.19], [7.67, 7.55, 1.35], [1.3, 9.17, 10.17], [1.18, 4.03, 1.94]], "Hf": [[9.64, 0.07, 10.54], [10.27, 2.17, 7.44], [6.29, 1.1, 1.08], [1.59, 2.37, 4.32], [1.89, 1.26, 0.56]], "O": [[0.79, 8.8, 8.28], [7.47, 6.14, 8.13], [7.03, 4.37, 9.96], [8.12, 0.63, 0.97], [0.57, 0.58, 7.16], [9.66, 6.82, 6.76], [6.36, 3.02, 1.63], [4.7, 5.32, 8.91], [10.41, 6.3, 9.29], [0.88, 0.4, 9.83], [2.29, 6.76, 3.67], [6.74, 6.04, 1.5], [2.96, 9.53, 3.45], [3.97, 7.3, 6.56], [1.41, 3.1, 0.55], [4.71, 7.12, 3.98], [10.71, 2.94, 5.51], [2.37, 4.14, 3.27], [2.88, 9.62, 9.27], [2.25, 5.14, 10.07], [6.81, 8.64, 2.42], [6.13, 2.92, 7.65], [0.69, 5.69, 1.56], [6.45, 8.32, 7.5], [6.08, 1.94, 9.96], [7.96, 3.86, 5.32], [9.18, 1.72, 9.13], [5.76, 9.95, 0.17], [4.05, 5.23, 1.35], [0.06, 0.54, 1.6], [4.2, 7.82, 1.27], [0.25, 8.66, 3.36], [3.42, 2.09, 5.11], [5.92, 1.4, 5.18], [0.74, 0.54, 4.42], [2.88, 9.92, 6.0], [3.92, 3.01, 9.39], [5.97, 5.38, 6.35], [1.44, 7.79, 5.78], [1.89, 7.5, 10.56], [8.09, 10.2, 9.15], [7.57, 7.92, 10.43], [7.53, 6.99, 4.76], [10.13, 5.64, 4.35], [5.17, 0.25, 2.64], [10.36, 9.07, 10.73], [8.41, 1.3, 6.61], [1.79, 5.79, 7.65], [9.21, 4.65, 0.18], [7.59, 9.86, 4.83], [0.15, 3.07, 2.97], [3.57, 4.01, 6.78], [8.59, 4.25, 2.68], [2.03, 9.84, 1.08], [5.66, 0.0, 8.45], [3.87, 0.86, 0.2], [9.23, 7.14, 2.1], [1.11, 3.11, 8.25], [3.27, 1.1, 7.94], [5.0, 7.71, 9.38], [2.41, 1.2, 2.69], [8.51, 1.61, 3.84], [4.99, 9.31, 5.01], [9.22, 4.13, 7.78], [4.96, 4.35, 4.04]], "Ta": [[6.55, 8.46, 4.23], [2.61, 4.13, 8.4], [8.77, 5.24, 9.16], [3.83, 5.51, 3.15], [2.14, 10.44, 7.71], [10.74, 6.78, 3.07], [7.5, 4.42, 1.16], [5.41, 6.73, 7.62], [1.04, 10.31, 2.89], [3.19, 8.11, 4.95], [0.6, 7.19, 7.35], [9.29, 3.24, 4.09], [6.51, 9.09, 9.35]], "Zr": [[3.76, 6.57, 10.58], [8.11, 5.68, 6.11], [4.21, 0.37, 4.45], [5.19, 3.37, 5.81], [4.05, 9.72, 1.38], [7.34, 1.25, 8.34]]}}, "density": {"method": "The volume that VASP's r²SCAN+rVV10 gave after the learned potential's quench.", "known_error": "It was 4% from the measured density (root mean square) in 45 oxide glasses and dense films.", "g_per_cm3": 6.68}, "thermal_conductivity": {"method": "Calculated by the harmonic theory of Allen and Feldman, in r²SCAN+rVV10 without spin, by our plane-wave PAW DFT code. That relaxed the cell's atoms again at its volume, to 0.003 eV/Å, and found its force constants by perturbation theory, at 500 eV and Γ. They were interpolated to 4×4×4 wavevectors, with the long-ranged forces of the Born charges. A mode's diffusivity sums its couplings to the others by the heat flux, and we gave that sum's delta function a Gaussian's standard deviation of 1.2 meV, which is four spacings of the lower half of the modes. The modes have Bose–Einstein statistics, and the structure is frozen at every temperature. Anharmonicity, the long free paths of sound waves, any electrons' heat and a film's interfaces are left out.", "known_error": "It usually reads low, and it failed its check on films. For about 55 bulk oxide glasses at room temperature, it gave a median 0.8 of the measured value, and 0.65 to 1.1 for eight in ten. About a quarter of those were measured as diffusivities, which we multiplied by our own heat capacities. For 19 oxide and nitride films the median was 0.8 too, but that range was 0.5 to 1.6, and it predicted the changes between one laboratory's films no better than assuming none. In–Zn and In–Ga–Zn oxides read 0.45 to 0.75, and no oxide of Hf or Zr could be checked. Other temperatures are nearly unchecked, and the cold values can be much lower still, as Si₃N₄'s was at 100 K.", "at_300_k_w_per_m_k": 0.714, "along_x_y_and_z_at_300_k_w_per_m_k": [0.702, 0.768, 0.67], "by_temperature_w_per_m_k": {"100 K": 0.341, "150 K": 0.475, "200 K": 0.577, "250 K": 0.655, "300 K": 0.714, "400 K": 0.792, "500 K": 0.838, "600 K": 0.866}}, "dielectric_response": {"method": "Perturbation theory in r²SCAN+rVV10 by our DFT code, on a shifted 2×2×2 mesh, with the ions' part from the harmonic modes at Γ. One soft mode can dominate that part in a cell.", "known_error": "These weren't themselves checked against measurements. In 356 oxide cells both constants were a median 2% above those of a method in VASP, whose static constant erred by about 25% against measured oxides. That one was 1.6 to 1.8 times too high for five of nine films with much La or Zr, and only 0.4 to 0.6 of the four highest measured constants, those of Nb₂O₅, SrTa₂O₆, LaLuO₃ and a bismuth borate.", "electronic_dielectric_constant": 3.99, "static_dielectric_constant": 14.8, "mean_born_charges_e": {"Al": 3.14, "Hf": 4.98, "O": -2.32, "Ta": 5.61, "Zr": 5.18}}, "run_times": ["r²SCAN+rVV10 relaxation, perturbation theory with a field and Allen–Feldman sums in our DFT code (96 atoms): 516 s on 16 vCPUs (AMD EPYC)."]}